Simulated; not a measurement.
{"series": "Loss of NEt2 from Ti(NEt2)ₙCp₄₋ₙ as a radical, in the gas", "what_changes": "the number of NEt2 ligands, n", "about": "These values are gathered from the members' own records, and the series may have further members that aren't given here. A pair of members is compared in the methods that have both. The methods disagree on it if two put it in opposite orders, each by more than any stated margin, and it's otherwise too close to tell if one is within that margin. Signs are counted likewise. A percentage is null where the mean size is within the margin. Agreement between methods doesn't show that they're right.", "quantities": [{"quantity": "the reaction's enthalpy at 298 K, in kJ/mol", "methods_and_checks": ["Single points, in Gaussian bases, on PBE0-D3(BJ) structures, with shared vibrational and spin–orbit terms. CCSD(T) is in a triple-zeta basis, with MP2's correction to quadruple zeta. A member may never have been made. The check that follows covers only the members that are marked as within it. On 30 measured transition metals' bond enthalpies (nearly all to F, Cl or methyl, and none of them to Zr or Hf), ωB97M-V is off by a mean of 18 kJ/mol (4.8%), and passes the marks that were set beforehand."], "members": [{"member": "TiCp2(NEt2)2", "ωB97M-V": 146.5, "PBE0-D3(BJ)": 147.9, "r²SCAN-D4": 163.1, "ωB97M(2)": 187.8}, {"member": "TiCp(NEt2)3", "ωB97M-V": 246.7, "PBE0-D3(BJ)": 243.1, "r²SCAN-D4": 256.3, "ωB97M(2)": 280.8}, {"member": "Ti(NEt2)4", "ωB97M-V": 309.8, "PBE0-D3(BJ)": 308.4, "r²SCAN-D4": 313.2, "ωB97M(2)": 335.4}], "agreement": {"margin": 4.0, "all methods": {"on_each_member's_sign": {"agree": 3, "disagree": 0}, "on_each_pair's_order": {"agree": 3, "disagree": 0}}, "PBE0-D3(BJ) against ωB97M-V": {"on_each_member's_sign": {"agree": 3, "disagree": 0}, "on_each_pair's_order": {"agree": 3, "disagree": 0}, "mean_difference": -1.2, "mean_absolute_difference_as_percent_of_the_mean_size": 0.9, "mean_absolute_difference_in_changes_between_members_as_percent_of_their_mean_size": 3.1}, "r²SCAN-D4 against ωB97M-V": {"on_each_member's_sign": {"agree": 3, "disagree": 0}, "on_each_pair's_order": {"agree": 3, "disagree": 0}, "mean_difference": 9.87, "mean_absolute_difference_as_percent_of_the_mean_size": 4.2, "mean_absolute_difference_in_changes_between_members_as_percent_of_their_mean_size": 8.1}, "ωB97M(2) against ωB97M-V": {"on_each_member's_sign": {"agree": 3, "disagree": 0}, "on_each_pair's_order": {"agree": 3, "disagree": 0}, "mean_difference": 33.7, "mean_absolute_difference_as_percent_of_the_mean_size": 14.4, "mean_absolute_difference_in_changes_between_members_as_percent_of_their_mean_size": 9.6}}}, {"quantity": "the length of the bond that breaks, in Å", "methods_and_checks": ["Relaxed in PBE0-D3(BJ), in the DFT code. On 33 measured gas-phase bond lengths, PBE0-D3(BJ) is off by a mean of 0.009 Å (0.5%), and passes the marks that were set beforehand."], "members": [{"member": "TiCp2(NEt2)2", "PBE0-D3(BJ)": 1.98}, {"member": "TiCp(NEt2)3", "PBE0-D3(BJ)": 1.935}, {"member": "Ti(NEt2)4", "PBE0-D3(BJ)": 1.918}]}]}